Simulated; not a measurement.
{"formula": "Sr2PdO3", "space_group": "Immm", "property": "elastic stiffness", "method": {"name": "r²SCAN, from the stresses under strains of about 1% with the atoms relaxed, at 0 K", "program": "dft", "known_error": "In our tests of r²SCAN on semiconductors and insulators without moments, the bulk modulus was typically 6% from the measured one (167 crystals), and the shear modulus 4%, mostly too high (57)."}, "notes": ["The constants are the independent ones, in Voigt's notation, with x along a and y in the plane of a and b.", "The first three moduli are a polycrystal's, as Hill's means of Reuss's and Voigt's bounds, and they give the sound speeds and the Debye temperature. The hydrostatic bulk modulus is a single crystal's, in the limit of zero pressure. The minimum conductivity is Cahill's estimate of what vibrations alone would carry in the same solid fully disordered, at high temperature, and isn't the crystal's.", "An elastically stable crystal can still have unstable vibrations."], "caution": "The crystal's structure or ground state is in some doubt; see the notes after the results.", "structure": {"cell": {"a": 3.534, "b": 4, "c": 12.796}, "sites": [["Sr", "4i", 0, 0, 0.353], ["Pd", "2a", 0, 0, 0], ["O", "2d", 0.5, 0, 0.5], ["O", "4i", 0, 0, 0.1602]], "relaxed_in": "r²SCAN", "starting_structure": "a measured one from the Crystallography Open Database"}, "values": {"bulk_modulus_GPa": 110, "shear_modulus_GPa": 63.0, "young_modulus_GPa": 159, "poisson_ratio": 0.26, "elastically_stable": true, "elastic_constants_GPa": {"C11": 149, "C12": 44.0, "C13": 56.1, "C22": 305, "C23": 59.5, "C33": 262, "C44": 71.8, "C55": 43.1, "C66": 39.9}, "density_g_per_cm3": 6.05, "hydrostatic_bulk_modulus_GPa": 105, "bulk_modulus_bounds_GPa": [105, 115], "shear_modulus_bounds_GPa": [57.9, 68.1], "universal_anisotropy_index": 0.98, "bulk_over_shear_modulus": 1.74, "young_moduli_along_x_y_z_GPa": [134, 285, 235], "linear_compressibilities_along_x_y_z_per_TPa": [5.26, 2.08, 2.22], "longitudinal_sound_speed_km_per_s": 5.66, "transverse_sound_speed_km_per_s": 3.23, "mean_sound_speed_km_per_s": 3.59, "debye_temperature_K": 432, "minimum_lattice_thermal_conductivity_W_per_m_K": 1.1}, "measured": ["Measured: density 6.06 g/cm³ (X-ray density, X-ray powder diffraction)."], "ground_state": {"method": "r²SCAN", "program": "dft", "energy_above_hull_meV_per_atom": 0, "magnetic_order": "none"}, "notes_on_the_results": {"notes": ["The remaining notes are on the crystal's structure and ground state.", "In our tests on compounds of Rh, Ir, Pd, Pt or Au with oxygen or a halogen, so narrow a gap in r²SCAN was typically 45 to 65% narrower than HSE06's, which may itself be too wide."]}, "run_times": {"this_property": ["r²SCAN relaxation in a fixed cell for the elastic constants, 6 runs (6 atoms, 576 k-points): from 8 s (3 steps) to 23 s (5 steps) on 16 vCPUs, summing to 90 s."]}}